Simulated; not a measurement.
{"formula": "Na3BiNp2Se6", "space_group": "C2/m", "property": "Mössbauer parameters", "of": {"nucleus": "237Np"}, "method": {"name": "r²SCAN+rVV10", "program": "dft", "known_error": "In our tests its isomer shifts missed 6 measured ones by 6 mm/s on average, of a range of 92."}, "notes": ["The parameters are for atoms at rest. They are calculated with harder PAW data than usual. Velocities are for the γ ray of 59.54 keV. The coupling is eQVzz, for the ground level's tabulated quadrupole moment Q of +3886 mb (Stone, IAEA, INDC(NDS)-0833, 2021).", "The isomer shift is against NpAl₂, from the density at the nucleus by a straight line that is fitted to the measured shifts of 6 sites. So few sites, of which only one is in a metal, make the known error itself unsure. The one of Np(VI) was missed by 16 mm/s when it was left out of the fit. We haven't compared this nucleus's calculated couplings with measured ones.", "Spin–orbit coupling is left out, which can move the gradients at and beside Bi and Np. In our tests it moved some heavy elements' by next to nothing, and Bi's in Bi₂Se₃ by over half.", "The gradients are those of the magnetic state, whose order, uneven filling of the orbitals or slight distortion can give a site a gradient or an asymmetry that the structure's symmetry forbids.", "The remaining notes are on the crystal's structure and ground state.", "A partly filled 5f shell has several states in r²SCAN, and a calculation can end in one that is up to 0.1 eV per atom above the lowest, with another gap and another ranking of the magnetic orders.", "The ground state's moments on neptunium are the spins alone, without the orbital moments that spin–orbit coupling brings. The real moments on neptunium, and their order, may be quite different, or they may vanish.", "r²SCAN puts the filled 5f levels of neptunium too high and the empty ones too low, so the real gap may be much wider than r²SCAN's.", "The ground state's band edges weren't searched for again with spin–orbit coupling, so its gap with that may be too wide. The ground state's two gaps alone don't show whether spin–orbit coupling has inverted the bands.", "With spin–orbit coupling a gap in r²SCAN+rVV10 is usually too narrow, unless the bands are inverted, so it needn't be nearer the real one than the gap without.", "r²SCAN+rVV10 can choose the wrong magnetic order, or give one to a crystal that really has none."], "caution": "The crystal's structure or ground state is in some doubt; see the notes after the results.", "structure": {"cell": {"a": 7.347, "b": 12.654, "c": 7.288, "beta": 109.37}, "sites": [["Na", "2a", 0, 0, 0], ["Na", "4g", 0, 0.3372, 0], ["Bi", "2d", 0, 0.5, 0.5], ["Np", "4h", 0, 0.1684, 0.5], ["Se", "4i", 0.246, 0, 0.7384], ["Se", "8j", 0.2473, 0.3334, 0.7409]], "relaxed_in": "r²SCAN+rVV10", "starting_structure": "a calculated one from the Alexandria database"}, "values": {"sites": {"Np": {"isomer_shift_mm_per_s": 24, "quadrupole_coupling_mm_per_s": null}}}, "ground_state": {"method": "r²SCAN+rVV10", "program": "dft", "energy_above_hull_meV_per_atom": 2, "magnetic_order": "antiferromagnetic", "kind_of_order_is_decided_in_this_method": false}, "notes_on_the_results": {"notes": ["At Np the calculation gives a quadrupole coupling eQVzz of +12.32 mm/s, from Vzz = +6.30 at 62° to its shortest bond (to Se) and η = 0.90, with Vzz in 10²¹ V/m².", "No quadrupole coupling is given as a value, since the f shell may be partly filled, and this calculation can't be relied on for which of its orbitals are filled.", "No hyperfine field is given, since at Np it usually comes mostly from the 5f electrons' orbital moment, which needs spin–orbit coupling.", "The remaining notes are on the crystal's structure and ground state.", "Its orders lie further apart than couplings of spins could put them, mostly by their fillings of the 5f orbitals, so the order is in doubt."]}, "run_times": {"this_property": ["r²SCAN+rVV10 single point with electric field gradients, with its SCF unconverged, 2 runs (24 atoms, 80 k-points, spin-polarised, 800 eV cutoff): 44 to 92 min each on 16 vCPUs (Intel Xeon).", "r²SCAN+rVV10 single point with electric field gradients (24 atoms, 80 k-points, spin-polarised, 800 eV cutoff): 71 min on 32 vCPUs (Intel Xeon).", "Together these used 74 vCPU-hours."]}}